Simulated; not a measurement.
{"formula": "BP", "space_group": "P6_3mc", "property": "a calculation that gave no result", "of": {"calculation": "a switching path"}, "method": {"name": "a switching path, for the crystal as relaxed in r²SCAN", "program": "The DFT code for the ground state"}, "notes": ["The remaining notes are on the crystal's structure and ground state.", "A real form can lie above another if it is made at high pressure or temperature. DFT can also misrank two forms, as r²SCAN puts rutile above anatase, and hcp Co above bcc.", "The gap in r²SCAN is typically 20 to 30% too narrow, by our tests."], "structure": {"cell": {"a": 3.191, "c": 5.295}, "sites": [["B", "2b", "1/3", "2/3", 0], ["P", "2b", "1/3", "2/3", 0.3742]], "relaxed_in": "r²SCAN", "starting_structure": "a calculated one from the Materials Project"}, "ground_state": {"method": "r²SCAN", "program": "dft", "energy_above_hull_meV_per_atom": 14, "magnetic_order": "none"}, "notes_on_the_results": {"notes": ["The reference, a non-polar structure from which the polarisation would be measured, couldn't be relaxed, or changed too far as it relaxed.", "The remaining notes are on the crystal's structure and ground state.", "The crystal lies 14 meV per atom above another structure of this formula, a measured one (COD 1541726) in space group F-43m."]}, "run_times": {"this_calculation": ["r²SCAN relaxation, 3 runs (4 atoms): from 1 s (147 k-points, 2 steps) to 12 s (245 k-points, 23 steps) on 4 vCPUs (AMD EPYC), summing to 19 s."]}}